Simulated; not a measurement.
{"formula": "Eu2LuNbO6", "space_group": "P2_1/c", "property": "relaxed structure and formation energy", "method": {"name": "r²SCAN", "program": "dft", "known_error": "On oxides and halides in our tests, it missed measured formation enthalpies by 0.07 eV per atom and volumes by 1% on average. Its competing phases and elements may have used any of our builds. Put on one zero, their energies agreed within 0.13 meV per atom in nine of ten, but about one magnetic run in fifty ended in another state."}, "notes": ["A learned potential took the relaxation's first steps, and DFT finished it. No distortion of lower symmetry was looked for, except any that an order of spins or orbitals brings, so the crystal may be unstable against one.", "The hull is built from a list of measured and predicted phases of these elements, in the same method. Most of those were relaxed by a learned potential and then loosely by DFT, which in a few left the potential's cell as it was.", "In our tests the cohesive energies of 22 transition metals missed by 0.4 eV per atom on average, and a compound carries its elements' errors in proportion.", "A label such as O1 counts that element's sites, in the structure's order.", "r²SCAN can make the volume of a compound of divalent Eu 5% too small.", "r²SCAN can choose the wrong magnetic order, or give one to a crystal that really has none."], "caution": "Some of these results are doubtful; see the notes after them.", "values": {"formation_energy_eV_per_atom": -3.386, "energy_above_hull_meV_per_atom": 0, "cohesive_energy_eV_per_atom": 6.6, "band_gap_eV": 0.34, "gap_is_direct": false, "least_direct_gap_eV": 0.35, "density_g_per_cm3": 8.18, "volume_Å3_per_atom": 13.56, "magnetic_order": "antiferromagnetic", "kind_of_order_is_decided_in_this_method": true, "net_moment_μB_per_formula_unit": 0.0, "dimensions_of_bonding": 3, "is_polar": false, "nearest_neighbours_Å": {"Nb–O": 2.01, "Lu–O": 2.2, "Eu–O": 2.45}, "neighbours": {"Eu": "8 O at 2.45 to 2.89 Å [2 more O at 3.33 to 3.40 Å]", "Lu": "6 O at 2.20 Å [LuO₆ octahedron]", "Nb": "6 O (4 at 2.01 and 2 at 2.02 Å) [NbO₆ octahedron]", "O1": "1 Nb at 2.01 Å, 1 Lu at 2.20 Å and 2 Eu at 2.45 and 2.56 Å", "O2": "1 Nb at 2.01 Å, 1 Lu at 2.20 Å and 3 Eu (1 at 2.48, 1 at 2.71 and 1 at 2.89 Å)", "O3": "1 Nb at 2.02 Å, 1 Lu at 2.20 Å and 3 Eu (1 at 2.48, 1 at 2.69 and 1 at 2.89 Å)"}, "shortest_distances_of_other_pairs_Å": {"Eu–Lu": 3.33, "Eu–Nb": 3.34, "Eu–Eu": 3.98}, "lowest_mixture_of_other_formulas": [{"formula": "Eu3NbO6", "space_group": "P2_1/c", "share_of_atoms": 0.538, "formation_energy_eV_per_atom": -3.247, "structure_is_from": "the Materials Project"}, {"formula": "Lu2O3", "space_group": "Ia-3", "share_of_atoms": 0.25, "formation_energy_eV_per_atom": -3.86, "structure_is_from": "the Materials Project"}, {"formula": "Eu7Nb6O21", "space_group": "R-3", "share_of_atoms": 0.131, "formation_energy_eV_per_atom": -3.163, "structure_is_by_analogy": true}, {"formula": "EuNb2O4", "space_group": "Pbcm", "share_of_atoms": 0.081, "formation_energy_eV_per_atom": -2.871, "structure_is_by_analogy": true}], "energy_above_that_mixture_meV_per_atom": -28}, "structure": {"cell": {"a": 5.713, "b": 5.836, "c": 9.921, "beta": 124.94}, "sites": [["Eu", "4e", 0.2625, 0.0472, 0.7499], ["Lu", "2a", 0, 0, 0], ["Nb", "2d", 0.5, 0, 0.5], ["O", "4e", 0.171, 0.0266, 0.2619], ["O", "4e", 0.2653, 0.6979, 0.0464], ["O", "4e", 0.3554, 0.2199, 0.0505]], "relaxed_in": "r²SCAN", "before_relaxation": {"source": "a guess, made by putting other elements into another crystal's structure, and relaxing or resizing it with learned potentials", "space_group": "P2_1/c", "cell": {"a": 5.707, "b": 5.838, "c": 9.913, "beta": 124.91}, "sites": [["Eu", "4e", 0.2623, 0.0474, 0.7496], ["Lu", "2a", 0, 0, 0], ["Nb", "2d", 0.5, 0, 0.5], ["O", "4e", 0.1662, 0.0265, 0.2591], ["O", "4e", 0.2633, 0.7004, 0.0477], ["O", "4e", 0.3536, 0.2167, 0.0517]]}}, "notes_on_the_results": {"notes": ["Through its 8 O, Eu shares faces with 1 Lu and 1 Nb, edges with 4 Eu, 2 Lu and 2 Nb, and corners with 6 Eu, 1 Lu and 1 Nb. Through its 6 O, Lu shares faces with 2 Eu, edges with 4 Eu, and corners with 2 Eu and 6 Nb. Through its 6 O, Nb shares faces with 2 Eu, edges with 4 Eu, and corners with 2 Eu and 6 Lu.", "The formation energy is relative to distorted bcc Eu (antiferromagnetic in r²SCAN), hcp Lu (ferromagnetic in r²SCAN, unlike the real metal; the moments lower that metal by about 25 meV per Lu atom), bcc Nb and O₂ molecules.", "Learned potentials relaxed some other structures of this formula and put them higher, and DFT didn't calculate them. The nearest is in space group Fm-3m, and is estimated to lie about 100 meV per atom higher.", "The relaxed crystal is itself among the listed phases, one built by analogy with a form of Sr₂LuNbO₆.", "Going by its formulas, the lowest mixture of competing phases holds more trivalent Eu than the crystal does. r²SCAN binds that ion too weakly, and so puts the crystal too low against that mixture.", "The band gap is indirect, from the zone-boundary point k = (0, 0.5, 0.5) to Γ. The least direct gap lies at Γ. r²SCAN puts europium's filled 4f states too high, so the real gap may be much wider than r²SCAN's. Here k is in the reciprocal axes of the conventional cell."]}, "run_times": {"relaxation_and_ground_state": ["The learned potential PET-OMat, first guess at the structure, which DFT may not use (20 atoms): 10 s on 4 vCPUs (AMD EPYC).", "r²SCAN single point (20 atoms, 36 k-points, spin-polarised): 45 s on 4 vCPUs (Intel Xeon).", "r²SCAN single point, 20 runs (spin-polarised): from 13 s (20 atoms, 72 k-points, light settings) to 71 s (20 atoms, 150 k-points) on 16 vCPUs, summing to 9.4 min.", "r²SCAN relaxation (20 atoms, 72 k-points, spin-polarised, 5 steps): 52 s on 16 vCPUs (Intel Xeon).", "r²SCAN single point with band energies, 2 runs (20 atoms, 150 k-points, spin-polarised): 49 s (bands at 25 k-points) and 2.4 min (bands at 161 k-points) on 16 vCPUs (Intel Xeon).", "Together these used 3.7 vCPU-hours."]}}